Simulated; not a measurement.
{"formula": "Y6Co2Pt", "space_group": "Immm", "property": "plasma frequency and Fermi velocity", "method": {"name": "r²SCAN", "program": "The DFT code and BoltzTraP2 26.3.1", "known_error": "In our tests on 28 metals, its plasma frequencies missed the measured ones by 13% in the median and were mostly too high, most of all in the magnets Fe and FeSn, at 1.7 and 2.6 times the measured."}, "notes": ["BoltzTraP2 interpolated the bands from 591 irreducible k-points. The sums over the Fermi surface are at 300 K, without spin–orbit coupling. The plasma frequency is Drude's, unscreened. All electrons are taken to have one mean free path λ, which isn't calculated. Correlations that make electrons heavier are left out.", "These are the figures of the magnetic order that is given, and can change much with that order.", "The remaining notes are on the crystal's structure and ground state.", "r²SCAN puts the magnetic metals Cr, Fe and Co too low in energy beside many of their compounds, so one that has been made can seem unstable, most of all where that element is among its competing phases.", "r²SCAN can give a metal moments that are too large, or that the real one lacks, and can choose the wrong order."], "values": {"plasma_frequency_eV": 1.55, "rms_fermi_velocity_1e5_m_per_s": 1.69, "resistivity_times_mean_free_path_1e-16_ohm_m2": 38.0, "lowest_plasma_frequency_eV": 1.18, "highest_plasma_frequency_eV": 1.79, "resistivity_times_mean_free_path_along_best_axis_1e-16_ohm_m2": 29.0, "resistivity_times_mean_free_path_along_worst_axis_1e-16_ohm_m2": 62.0, "spin_polarisation_of_current_percent": 7}, "structure": {"cell": {"a": 9.553, "b": 9.39, "c": 9.642}, "sites": [["Y", "8l", 0, 0.1827, 0.1694], ["Y", "8m", 0.3153, 0, 0.2533], ["Y", "8n", 0.3247, 0.2682, 0], ["Co", "4e", 0.1683, 0, 0], ["Co", "4i", 0, 0, 0.3899], ["Pt", "2b", 0, 0.5, 0.5], ["Pt", "2d", 0.5, 0, 0.5]], "relaxed_in": "r²SCAN", "starting_structure": "a calculated one from the Alexandria database"}, "ground_state": {"method": "r²SCAN", "program": "dft", "energy_above_hull_meV_per_atom": 55, "magnetic_order": "ferrimagnetic", "kind_of_order_is_decided_in_this_method": false}, "notes_on_the_results": {"notes": ["The plasma frequency is 1.79 eV along c, 1.60 along b and 1.18 along a, with a root mean square of 1.55.", "The resistivity times λ is 29.0 × 10⁻¹⁶ Ω m² along c, 35.4 along b and 62.0 along a, with a harmonic mean of 38.0.", "The mean plasma frequency is 1.13 eV for the majority spin and 1.05 eV for the minority spin, which add in squares. In these sums the two spins have 0.47 and 0.31 states per eV and atom, with root-mean-square velocities of 1.59 and 1.82 × 10⁵ m/s. With one relaxation time, the current's spin polarisation is 7%, in favour of the majority spin."]}, "run_times": {"this_property": ["r²SCAN single point with band energies, 8 runs (18 atoms, 6×6×6 k-mesh, spin-polarised): from 1.7 min (bands at 38 k-points) to 4.5 min (bands at 320 k-points) on 16 vCPUs (Intel Xeon), summing to 22 min.", "BoltzTraP2, band interpolation and Boltzmann transport, 4 runs (18 atoms, 21 bands): from 4 s (38 irreducible k-points) to 6 s (591 irreducible k-points) on 4 vCPUs (AMD EPYC), summing to 19 s.", "Together these used 6.0 vCPU-hours."]}}